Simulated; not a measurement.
{"step": "Si–Si + H₂S → Si–SH + H–Si", "site": "one of the stack's own Si–Si bonds", "place": "1.6 Å into the Si₀.₇₅Ge₀.₂₅ from interface 1, strained Si₀.₇₅Ge₀.₂₅(001) under SiO₂", "stack": "SiO₂ on strained Si₀.₇₅Ge₀.₂₅(001)", "series": ["the reactions of one bond (at Si89–Si104, one of the stack's own Si–Si bonds) in a stack of SiO₂ on strained Si₀.₇₅Ge₀.₂₅(001), by the reagent"], "model": "The clean cell has 208 atoms and is 10.9 × 10.9 Å in the plane. It repeats 18 Å of Si₀.₇₅Ge₀.₂₅ and 12 Å of amorphous SiO₂, with no vacuum. In the plane the Si₀.₇₅Ge₀.₂₅ has r²SCAN's lattice constant of Si (a = 5.444 Å). The alloy is ordered, but its atoms that bond to the film's anions are all Si, and so are those that bear H. Its band edges are those of a 16-atom cell of another order, which in r²SCAN lay within 0.06 eV (about 10% of the gap) of the mean of six random 64-atom ones. The film is one small, fully bonded network of about 2.2 g/cm³, which stands in for the glass. The channel's atoms with one, two and three bonds to O number 2, 5 and 2 at interface 1, and 2, 5 and 0 at interface 2. The cell has the bonds of a model of SiO₂ on Si(001). That is one of 48 networks that were annealed by switching bonds under a model of springs, with six H atoms on chosen sorts of site. The learned potential PET-MAD relaxed the lowest, and r²SCAN chose among eight for a low energy, a clean gap, a small field in the channel and a usual density. The cell was aged until 47 anneals and pushes with PET-MAD proposed nothing that r²SCAN put 0.01 eV lower. r²SCAN then relaxed its atoms and its period. A real interface has many local structures, and this is only one. The disorder of so small a cell leaves a built-in field of about 0.5 V/nm in the film, in HSE06, which shifts its levels with depth. The alloy's order has two planes of pure Si and two of half Ge in turn, which a trend with depth will follow. The three planes beside interface 2 have no Ge.", "method": "Plane-wave PAW DFT in our DFT code, with waves that fade out about a cutoff of 510 eV and end at 561, the one k-point (¼, ¼, ¼) and 0.01 eV of Gaussian smearing. A model of springs sketched routes for this step, with its possible partners and the sides from which they meet. A learned potential followed those, and proposed 4 routes. The meta-GGA r²SCAN took a single point at each one's top, and relaxed the ends of each, with all atoms free in a fixed lattice. It ran a climbing-image nudged elastic band of five inner images on 3 of them, and the one with about the lowest top is given, with a preference for the named bonds and for low ends. The screened hybrid HSE06 then relaxed that route's ends and band again. The values in the double range-separated hybrid HISS are single points on HSE06's structures. The values in r²SCAN+rVV10 and the GGA RPBE are single points on r²SCAN's structures. The periodic images of each stage's fitted dipole are removed by this study's own model of layered dielectrics. Every functional's start, top and end were solved with a search for lower electronic states. This is one step at one site of one model, and another mechanism can be lower. The energies have no vibrations, tunnelling or temperature.", "known_errors": "Against 10 measured activation energies of H₂'s reaction with dangling bonds and of the H's loss, with zero-point terms, HSE06 was 0.35 eV off on average (16% of their size). That missed our marks, but beat predicting no change between like cases. The others' mean misses were: HISS 0.36 eV (17%), r²SCAN 0.39 eV (18%). At the Si and Ge of a channel, its barriers counted from H₂ in the gas were on average 0.33 eV too low (21%), and its energies to free an H atom 0.48 eV too high (18%). Some of the measured barriers count from H₂ dissolved in the oxide, which could move that first error by 0.1 eV (6%) either way. Those are all in Si, SiGe, SiC or SiO₂, and no other material's, passivant's or step's energy was checked. In 162 cases drawn at random, a wider search from another seed found a top over 0.1 eV lower in r²SCAN for 11, by up to 1.05 eV (65% of its barrier). In 124 cases, VASP's r²SCAN barrier on the same structures differed by 0.01 eV on average (0.9%).", "notes": ["In HSE06 and r²SCAN the program warned that an end may lie above its minimum, which would make the barrier from it too low.", "In HSE06 the path passes a well of at least 0.20 eV, so it is more than one step, and only one of its tops was climbed.", "In r²SCAN the path passes a well of at least 0.44 eV, so it is more than one step, and only one of its tops was climbed.", "In r²SCAN another route's start, with the reactants placed otherwise, lies 0.06 eV under this one's, so the barrier from there is that much higher.", "In r²SCAN another route's end, with the products placed otherwise, lies 0.11 eV under this one's, so the barrier from there is that much higher."], "conventions": "The reaction energy is the end's less the start's. Each is this route's own local minimum, with the reactants or the products side by side, and their lowest form can lie well under it. Atoms keep their numbers in the clean stack, but for added ones and the site's own H, which follow those, and z runs across the layers. Each near atom is given in one periodic image, so a bond may cross the cell's edge. An IAO charge is an atom's charge in our DFT code's intrinsic atomic orbitals.", "bonds_in_HSE06": {"broken": ["Si89–Si104", "S209–H211"], "formed": ["Si89–H211", "Si104–S209"]}, "barrier_eV": {"HSE06": 2.13, "HISS": 2.26, "r²SCAN": 2.03, "r²SCAN+rVV10": 2.03, "RPBE": 2.0}, "reverse_barrier_eV": {"HSE06": 1.08, "HISS": 1.16, "r²SCAN": 0.98, "r²SCAN+rVV10": 0.98, "RPBE": 0.93}, "reaction_energy_eV": {"HSE06": 1.05, "HISS": 1.1, "r²SCAN": 1.05, "r²SCAN+rVV10": 1.05, "RPBE": 1.08}, "eV over the neutral site alone and H₂S in the gas": {"start": {"HSE06": 1.03, "HISS": 0.95, "r²SCAN": 0.77, "r²SCAN+rVV10": 0.43, "RPBE": 1.67}, "top": {"HSE06": 3.16, "HISS": 3.21, "r²SCAN": 2.8, "r²SCAN+rVV10": 2.45, "RPBE": 3.67}, "end": {"HSE06": 2.08, "HISS": 2.05, "r²SCAN": 1.82, "r²SCAN+rVV10": 1.47, "RPBE": 2.74}}, "agreement_of_the_functionals": {"spread_of_the_barrier": "0.26 eV, or 12% of HSE06's barrier", "all_give_the_reaction_energy_one_sign": true}, "paths": {"HSE06": {"distance_along_it_angstrom": [0.0, 1.82, 3.87, 5.58, 7.47, 9.02, 10.34], "uncorrected_energy_eV": [0.0, 0.21, 1.47, 1.27, 2.13, 1.03, 1.05], "lengths_angstrom": {"Si89–Si104": [2.33, 2.34, 2.46, 2.99, 3.09, 3.16, 3.2], "Si89–S209": [5.28, 4.38, 3.35, 4.28, 3.34, 2.8, 3.14], "Si89–H211": [4.35, 3.06, 1.97, 1.6, 1.53, 1.49, 1.49], "Si104–S209": [5.16, 4.31, 3.4, 4.24, 2.99, 2.17, 2.15], "Si104–H211": [4.17, 3.16, 2.01, 1.59, 1.63, 2.03, 1.95], "S209–H211": [1.34, 1.34, 1.57, 3.49, 2.76, 2.69, 2.79]}}, "r²SCAN": {"distance_along_it_angstrom": [0.0, 1.6, 3.35, 4.63, 6.38, 7.99, 9.32], "uncorrected_energy_eV": [0.0, 0.3, 1.61, 1.17, 2.03, 1.08, 1.05], "lengths_angstrom": {"Si89–Si104": [2.33, 2.34, 2.5, 3.0, 3.11, 3.17, 3.2], "Si89–S209": [5.04, 4.2, 3.51, 4.18, 3.39, 2.82, 3.17], "Si89–H211": [3.74, 2.87, 1.8, 1.6, 1.53, 1.49, 1.49], "Si104–S209": [4.88, 4.14, 3.56, 4.14, 2.98, 2.17, 2.16], "Si104–H211": [3.62, 2.98, 1.83, 1.59, 1.63, 2.03, 1.93], "S209–H211": [1.34, 1.35, 1.99, 3.36, 2.78, 2.68, 2.78]}}}, "hydrogen's_vibrations_in_r²SCAN": {"moving_atoms_with_all_others_held": ["H211"], "harmonic_modes_per_cm": {"start": [400, 844, 2667], "top": [519, 749, 2107], "end": [687, 843, 2100]}, "note": "The top's unstable mode needs atoms that are held here, so it isn't among these, and the top's zero-point term keeps a mode too many.", "zero_point_energy_to_add_eV": {"barrier": {"H": -0.033, "D": -0.024}, "reverse_barrier": {"H": -0.016, "D": -0.011}, "reaction_energy": {"H": -0.017, "D": -0.012}}}, "rates": {"about": "Estimates as (kT/h) exp(−barrier/kT), with any zero-point term above, and with no entropy or tunnelling. They are for atoms that already lie as at that end, so the supply of a reactant isn't in them. A barrier under 0.15 eV has none, nor has a path with no top between its ends, or an end that is held or that lies over a dip. The isotope ratio is from the harmonic partition functions of the modes above. An error of 0.1 eV is a factor of 18 at 125 °C, and of 6 at 400 °C.", "forward at 125 °C": {"log10_per_second": {"HSE06": -13.6, "HISS": -15.3, "r²SCAN": -12.4, "r²SCAN+rVV10": -12.4, "RPBE": -12.0}, "spread_in_decades": 3.3, "rate_over_that_with_D_for_every_moving_H": 1.3}, "forward at 400 °C": {"log10_per_second": {"HSE06": -2.6, "HISS": -3.5, "r²SCAN": -1.8, "r²SCAN+rVV10": -1.8, "RPBE": -1.6}, "spread_in_decades": 1.9, "rate_over_that_with_D_for_every_moving_H": 1.2}, "reverse at 125 °C": {"log10_per_second": {"HSE06": -0.5, "HISS": -1.6, "r²SCAN": 0.7, "r²SCAN+rVV10": 0.7, "RPBE": 1.3}, "spread_in_decades": 2.9, "rate_over_that_with_D_for_every_moving_H": 1.1}, "reverse at 400 °C": {"log10_per_second": {"HSE06": 5.2, "HISS": 4.6, "r²SCAN": 5.9, "r²SCAN+rVV10": 5.9, "RPBE": 6.3}, "spread_in_decades": 1.7, "rate_over_that_with_D_for_every_moving_H": 1.0}}, "electrons_in_HSE06": {"gap of Si₀.₇₅Ge₀.₂₅, eV": 0.91, "start": {"iao_charges": {"S209": -0.1, "H210": 0.12, "H211": 0.11, "Si89": 0.47, "Si104": 1.02}}, "top": {"iao_charges": {"S209": -0.5, "H210": 0.11, "H211": -0.18, "Si89": 0.76, "Si104": 1.27}, "localised orbitals over the valence edge of Si₀.₇₅Ge₀.₂₅": [{"eV": -0.78, "spin": "both", "filling": 1.0, "largest_shares": {"S209": 0.24, "Ge93": 0.07, "Si92": 0.05, "Si100": 0.04}}]}, "end": {"iao_charges": {"S209": -0.3, "H210": 0.13, "H211": -0.17, "Si89": 0.66, "Si104": 1.15}}}, "ends_in_HSE06": {"start": [{"atom": "S209", "bonds_angstrom": {"H210": 1.334, "H211": 1.336}, "bond_angles_degrees": [94.0]}, {"atom": "H210", "bonds_angstrom": {"S209": 1.334}}, {"atom": "H211", "bonds_angstrom": {"S209": 1.336}}, {"atom": "Si89", "bonds_angstrom": {"O107": 1.635, "Si83": 2.315, "Si104": 2.326, "Si86": 2.336}, "bond_angles_degrees": [103.4, 104.5, 105.9, 110.5, 111.7, 119.9]}, {"atom": "Si104", "bonds_angstrom": {"O196": 1.637, "O144": 1.65, "Si96": 2.298, "Si89": 2.326}, "bond_angles_degrees": [105.8, 106.5, 106.6, 107.8, 111.8, 118.4]}], "end": [{"atom": "S209", "bonds_angstrom": {"H210": 1.329, "Si104": 2.154}, "bond_angles_degrees": [107.0]}, {"atom": "H210", "bonds_angstrom": {"S209": 1.329}}, {"atom": "H211", "bonds_angstrom": {"Si89": 1.492}}, {"atom": "Si89", "bonds_angstrom": {"H211": 1.492, "O107": 1.629, "Si86": 2.253, "Si83": 2.304}, "bond_angles_degrees": [97.4, 102.5, 105.2, 110.7, 111.9, 127.8]}, {"atom": "Si104", "bonds_angstrom": {"O144": 1.657, "O196": 1.665, "S209": 2.154, "Si96": 2.329}, "bond_angles_degrees": [87.3, 99.5, 106.7, 113.1, 120.1, 125.3]}]}, "near_atoms_in_HSE06_angstrom": {"start": {"H211": [2.71, -0.93, 2.86], "Si89": [0.6, 0.78, -0.54], "Si104": [-0.91, -0.23, 0.91], "O107": [1.61, 1.77, 0.28], "O144": [-1.91, 0.94, 1.49], "Si96": [-2.04, -1.79, -0.35], "S209": [3.32, -0.28, 3.86], "Si83": [2.04, -0.53, -1.8], "O196": [-0.32, -1.03, 2.22], "Si86": [-0.66, 2.2, -1.89], "H210": [3.18, 0.92, 3.29], "Si97": [1.37, 2.95, 1.35], "Si101": [-2.98, 2.09, 0.99], "O197": [0.87, 2.24, 2.73], "Si87": [-3.36, -0.47, -1.77], "Si78": [-2.02, 0.84, -3.17], "Si92": [3.43, -1.83, -0.43], "Si131": [0.28, -2.29, 3.03], "O190": [1.66, -2.76, 2.32], "Si99": [2.4, -3.39, 1.0], "H106": [3.74, 0.72, 1.29], "Si100": [4.67, -0.35, 0.88], "O108": [2.89, 3.53, 1.32], "O192": [1.08, 0.99, 5.0], "O204": [0.63, -1.74, 4.5], "O200": [-5.37, -2.44, 3.69], "O183": [3.75, -2.68, 5.61], "O172": [5.15, 1.69, 4.96], "O206": [-5.2, -0.78, 5.75]}, "top, those over 0.1 Å from the start": {"H211": [0.0, 0.0, 0.0], "Si89": [0.78, 0.99, -0.87], "Si104": [-0.96, -0.46, 1.23], "O107": [1.44, 1.98, 0.19], "O144": [-1.74, 0.93, 1.53], "S209": [1.95, -0.44, 1.91], "Si83": [2.2, -0.52, -1.85], "O196": [-0.74, -1.35, 2.56], "Si86": [-0.69, 2.31, -2.02], "H210": [2.13, 0.8, 2.34], "Si97": [1.3, 3.11, 1.35], "Si101": [-2.89, 2.03, 1.01], "O197": [0.8, 2.41, 2.72], "Si92": [3.44, -1.77, -0.32], "Si131": [0.25, -2.5, 3.18], "O190": [1.48, -3.12, 2.32], "H106": [4.14, 1.06, 1.58], "Si100": [4.54, -0.28, 1.07], "O192": [1.19, 0.81, 4.79], "O204": [0.75, -1.91, 4.6], "O200": [-5.54, -2.45, 3.69], "O183": [3.58, -2.74, 5.6], "O206": [-5.42, -0.8, 5.71]}, "end, those over 0.1 Å from the start": {"H211": [-0.45, 0.22, -0.39], "Si89": [0.63, 1.05, -1.0], "Si104": [-0.82, -0.51, 1.39], "O107": [1.3, 2.03, 0.11], "O144": [-1.74, 0.85, 1.62], "Si96": [-1.91, -1.79, -0.22], "S209": [1.31, -0.43, 1.68], "Si83": [2.16, -0.46, -1.83], "O196": [-0.88, -1.57, 2.67], "Si86": [-0.7, 2.44, -2.16], "H210": [1.75, 0.68, 1.1], "Si97": [1.26, 3.12, 1.32], "Si101": [-2.83, 1.97, 1.06], "O197": [0.83, 2.39, 2.7], "Si87": [-3.27, -0.45, -1.67], "Si92": [3.39, -1.79, -0.3], "Si131": [0.2, -2.64, 3.29], "O190": [1.49, -3.11, 2.42], "Si99": [2.37, -3.45, 1.08], "H106": [3.91, 0.63, 1.74], "Si100": [4.71, -0.39, 1.0], "O192": [1.2, 0.75, 4.75], "O204": [0.76, -1.96, 4.65], "O200": [-5.51, -2.52, 3.68], "O183": [3.58, -2.79, 5.56], "O172": [5.16, 1.59, 4.95], "O206": [-5.41, -0.85, 5.7]}}, "other_routes_in_r²SCAN": ["Its top lies 0.42 eV under the given one's, and in it Si89–H211 also forms, Si100–S209 also forms and Si89–S209 doesn't change as named.", "Its top lies 0.07 eV over the given one's."], "run_times": ["r²SCAN relaxation in our DFT code (208 atoms): 37 s on 16 vCPUs (AMD EPYC).", "r²SCAN single point with a search for lower states in our DFT code (208 atoms): 97 s on 16 vCPUs (AMD EPYC).", "sketches of the reaction's routes from a model of springs: 4 s on 2 vCPUs (AMD EPYC).", "searches for saddles and their ends with a learned potential, and not DFT (211 atoms): 124 s on one shared H100.", "r²SCAN single point in our DFT code, 4 runs (211 atoms): 35 to 63 s each on 16 vCPUs (AMD EPYC, Intel Xeon).", "r²SCAN relaxation of a reaction's end in our DFT code, 8 runs (211 atoms): 70 to 179 s each on 16 vCPUs (AMD EPYC, Intel Xeon).", "r²SCAN elastic band in our DFT code, 2 runs (211 atoms): 43 to 45 s each on one H100.", "r²SCAN elastic band in our DFT code (211 atoms): 856 s on 16 vCPUs (Intel Xeon 6975P-C).", "r²SCAN single point with a search for lower states in our DFT code, 3 runs (211 atoms): 10 to 11 s each on one H100.", "HSE06 relaxation in our DFT code (208 atoms): 221 s on 16 vCPUs (AMD EPYC).", "HSE06 single point with a search for lower states in our DFT code, 4 runs (208 to 211 atoms): 30 to 34 s each on one H100.", "HSE06 relaxation of a reaction's end in our DFT code, 2 runs (211 atoms): 15 to 23 s each on one H100.", "HSE06 elastic band in our DFT code (211 atoms): 89 s on one H100.", "HISS single point with a search for lower states in our DFT code, 3 runs (211 atoms): 45 s each on one H100.", "HISS single point with a search for lower states in our DFT code (208 atoms): 58 s on one H200.", "RPBE single point with a search for lower states in our DFT code, 3 runs (211 atoms): 10 s each on one H100.", "RPBE single point with a search for lower states in our DFT code (208 atoms): 51 s on 16 vCPUs (AMD EPYC).", "r²SCAN+rVV10 single point with a search for lower states in our DFT code, 3 runs (211 atoms): 10 to 11 s each on one H100.", "r²SCAN+rVV10 single point with a search for lower states in our DFT code (208 atoms): 75 s on 16 vCPUs (AMD EPYC).", "r²SCAN displacements of hydrogen in our DFT code, 3 runs (211 atoms): 216 to 223 s each on 16 vCPUs (AMD EPYC 9755)."]}